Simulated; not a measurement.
{"property": "core-level binding energies and their shifts (XPS)", "surface": "bare InAs(110)", "species": "What this step leaves on the surface.", "step": "Dissociative adsorption, on bare InAs(110): AlMe₃ monomer dissociates at its bond to Me", "equation": "AlMe₃ → AlMe₂* + Me*", "notation": "A star marks what is bound to the surface. Me is methyl. AlMe₃ arrives as a monomer. Such compounds can form dimers or chains, and the energies leave out what it takes to part those.", "molecules": ["AlMe₃, trimethylaluminium (TMA)"], "structure_from": "r²SCAN+rVV10 in our DFT code relaxed it, after a search with a learned potential. In that functional the step's energy is -1.11 eV, where a negative one is downhill. That doesn't show that the step occurs, and the product may have lower forms.", "series": ["Core levels after a step on several surfaces: AlMe₃ monomer dissociates at its bond to Me, changing the surface", "Core levels after a step on bare InAs(110): MMe₃ dissociates at its bond to Me, changing the central atom M"], "slab": "The slab was cut from the bulk crystal, with 5 atomic layers and a bare, relaxed back. The lowest 2 are held. Here its cell has 30 In, 30 As, Al, 3 C and 9 H in all, on 1.57 nm², which makes 0.64 of the added species per nm².", "definition": "A binding energy is the energy that takes one electron out of that atom's core shell, with the other electrons relaxed and the nuclei held, as in the main line of an X-ray photoelectron spectrum (XPS). It counts from the clean face's vacuum level, with the substrate's own lines held where they are on the clean face, as spectra are aligned in practice. A measured spectrum counts from the sample's Fermi level, and so lies several eV lower, so it's the distances between the lines here, the substrate's included, that compare with one. A shift is this line less the other, so that a positive one is a higher binding energy. Its initial-state part is the change in the depth of the shell's Kohn–Sham level without a hole, and its final-state part is the rest, which is negative where the hole is better screened. Satellites, multiplets and vibrations are left out.", "method": "Plane-wave PAW DFT in VASP 6.6.1, in r²SCAN, HSE06 and PBEsol, all on that one structure, with a cutoff of 450 eV, real-space projectors, Gaussian smearing of 0.05 eV, a shifted 2×2 mesh, and the Coulomb kernel cut off across the vacuum. The PAW files are In_d, As_GW, Al_GW, C and H. Each energy is the difference of two self-consistent total energies, with and without the hole (ΔSCF). The hole is spherical and has no spin, and the rest of the core is frozen. The runs have no spin. The electron leaves the slab. Our own classical correction turns the thin slab, with a hole in every cell, into a thick solid with one hole. It treats the hole as a charge in a layered dielectric (after Komsa and Pasquarello, Phys. Rev. Lett. 110, 095505, 2013), whose permittivity is the slab's own answer to a field in r²SCAN. With a hole the bands' fillings are held, with few or no empty bands, so VASP's warnings of too few bands and of their order are expected. The energy is minimised until a step gains under 3 meV, or for at most 16 steps (twice, if those still gain over 30), in PBEsol from the ground state's orbitals, and then in each other functional from the last one's. That aims at the state which grows out of the ground state, though where the hole pulls an empty level down, electrons can drift into it. HSE06 took one point of that mesh, plus r²SCAN's change from there to the whole mesh. Charges are Bader's, from critic2, and count the hole's own. They're only a rough guide to a shift, since a hole makes its atom's basin swell, and the border between two atoms of one element moves easily. So a species' gain of Bader electrons overstates what the hole draws from the slab, most of all where its atom is bonded to the surface. A bond here is a distance within about 0.4 Å of the sum of two covalent radii. For H that is 0.3 Å, so a line's fragment may be named without an H that bridges to the surface.", "scale": "The calculation gives only differences, so each functional is made to match one measured line of each element, which no shift depends on: Al 2p3/2 at 72.7 eV from the Fermi level in aluminium (as given by Preobrajenski et al., 2021), with HSE06 made to match r²SCAN on AlCl3 gas instead; C 1s at 290.84 eV in CH4 gas (as given by Wang and Chong, 2025); In 3d5/2 at 443.9 eV from the Fermi level in indium (as given by the X-Ray Data Booklet), with HSE06 made to match r²SCAN on InMe3 gas instead; As 3d5/2 at 41.7 eV from the Fermi level in arsenic (as given by the X-Ray Data Booklet), with HSE06 made to match r²SCAN on AsH3 gas instead. ", "known_errors": "Our lab check was on bare and ended faces of Si, Ge, diamond and SiC, small organic molecules on Si and Ge, and bare III–V faces. r²SCAN missed 31 measured shifts between two lines of one element in one sample by 0.12 eV on average, or 25% of their mean size (HSE06 by 0.12 eV and PBEsol by 0.14 eV), and by 0.6 at most, and had the right sign in 24 of the 25 of 0.2 eV or more. It missed 6 distances between lines of unlike elements by 0.17 eV on average, or 0.06% (HSE06 by 0.16 eV and PBEsol by 0.24 eV), and by 0.3 at most. In a change of those from one species or surface to another it missed by 0.23 eV, or 25% of the changes' mean size. That met our own marks. It had no case like this one, with such a species on this sort of substrate, so these values' errors may be larger. The scale of Al, In and As is set in a metallic crystal, and carries over to other materials less well. On such scales r²SCAN's binding energies of gases were off from measurements by -0.1 to +0.1 eV for Sn, -1.2 to -0.3 eV for Ti, -1.1 to -0.3 eV for Cr, +0.3 to +0.4 eV for Fe and +0.2 to +0.9 eV for Co (at most 0.3%), and no other element was tested. A distance between such a line and another element's has that error too, and shifts between like compounds should be surer. On the molecules by which we chose the PAW files, r²SCAN's shifts differed on average from those of all-electron PySCF, whose whole core relaxes, by 0.15 eV for Al (6%; 6 molecules; 0.09 eV in the final-state part alone), 0.05 eV for C (1%; 10 molecules; 0.03 eV in the final-state part alone), 0.04 eV for In (2%; 3 molecules; 0.08 eV in the final-state part alone) and 0.07 eV for As (3%; 3 molecules; 0.03 eV in the final-state part alone). In tests on a few insulators and semiconductors, a line moved by 0.03 eV on average and 0.16 at most with the holes twice as far apart, at the same coverage (21 holes, in PBEsol); by 0.03 eV on average and 0.10 at most with a thicker slab (9 holes, in PBEsol); by 0.01 eV on average and 0.08 at most with a finer k-mesh (15 holes, in PBEsol); by 0.03 eV on average and 0.13 at most with a cutoff of 600 eV and exact projectors (9 holes, in r²SCAN). Between our thin slabs of one compound, the distance of the substrate's own lines from each other varies by up to about 0.4 eV (0.7 in SrTiO₃). No shift of a surface species from a free molecule was checked against measurements, and such a one also has the error of the face's vacuum level. The lines are for this coverage, and include the field of the species in the other cells. In three PBEsol tests outside metals, a quarter of the coverage moved a line by 0.14 to 0.37 eV, or 14 to 27% of the species' change to the vacuum level. A line also depends on its structure: bonds 0.02 Å shorter moved one molecule's Hf 4f by 0.22 eV.", "substrate": {"about": "Its own lines are of a hole on one atom near the clean slab's middle, which is only 5 Å under its outermost atoms, moved by their initial-state shifts to the mean of that element's atoms there.", "binding_energy_eV": {"In 3d5/2": {"r²SCAN": 449.02, "HSE06": 448.98, "PBEsol": 448.92}, "As 3d5/2": {"r²SCAN": 45.34, "HSE06": 45.39, "PBEsol": 45.45}}, "electronic_permittivity_in_the_slab's_middle_in_r²SCAN": 11.8, "change_of_the_vacuum_level_from_the_clean_face's_in_r²SCAN_eV": -0.1}, "lines": [{"line": "Al 2p3/2", "atom": "Al1", "which_is": "Al in C2H6Al, bonded to 2 C, and to 2 As of the surface", "atoms_like_it_with_itself": 1, "bond_lengths_ang": {"C": [1.95, 1.98], "surface As": [2.57, 2.7]}, "height_over_the_clean_face's_outermost_heavy_atom_ang": 1.3, "binding_energy_eV": {"r²SCAN": 77.87, "HSE06": 77.8, "PBEsol": 77.76}, "shifts": [{"from": "free AlMe3's Al bonded to 3 C", "eV": {"r²SCAN": -1.47, "HSE06": -1.5, "PBEsol": -1.56}, "initial-state_part_in_r²SCAN_eV": 1.14, "final-state_part_in_r²SCAN_eV": -2.61}], "in_r²SCAN": {"bader_charge_without_and_with_the_hole_e": [2.16, 1.69], "species'_gain_of_bader_electrons_with_the_hole": 0.99, "correction_for_the_hole's_images_already_included_eV": 2.1}}, {"line": "C 1s", "atom": "C2", "which_is": "C in CH3, bonded to 3 H, and to In of the surface", "atoms_like_it_with_itself": 1, "bond_lengths_ang": {"H": [1.09, 1.09, 1.09], "surface In": [2.17]}, "height_over_the_clean_face's_outermost_heavy_atom_ang": 1.7, "binding_energy_eV": {"r²SCAN": 287.71, "HSE06": 287.69, "PBEsol": 287.81}, "shifts": [{"from": "free AlMe3's C bonded to 3 H and Al", "eV": {"r²SCAN": -1.75, "HSE06": -1.79, "PBEsol": -1.73}, "initial-state_part_in_r²SCAN_eV": 0.66, "final-state_part_in_r²SCAN_eV": -2.41}], "in_r²SCAN": {"bader_charge_without_and_with_the_hole_e": [-0.31, -1.2], "species'_gain_of_bader_electrons_with_the_hole": 0.45, "correction_for_the_hole's_images_already_included_eV": 2.13}}, {"line": "C 1s", "atom": "C3", "which_is": "C in C2H6Al, bonded to 3 H and Al", "atoms_like_it_with_itself": 1, "bond_lengths_ang": {"H": [1.09, 1.09, 1.09], "Al": [1.95]}, "height_over_the_clean_face's_outermost_heavy_atom_ang": 2.9, "binding_energy_eV": {"r²SCAN": 288.17, "HSE06": 288.16, "PBEsol": 288.23}, "shifts": [{"from": "free AlMe3's C bonded to 3 H and Al", "eV": {"r²SCAN": -1.28, "HSE06": -1.32, "PBEsol": -1.31}, "initial-state_part_in_r²SCAN_eV": 0.38, "final-state_part_in_r²SCAN_eV": -1.66}], "in_r²SCAN": {"bader_charge_without_and_with_the_hole_e": [-0.69, -1.36], "species'_gain_of_bader_electrons_with_the_hole": 0.22, "correction_for_the_hole's_images_already_included_eV": 2.41}}, {"line": "C 1s", "atom": "C4", "which_is": "C in C2H6Al, bonded to 3 H and Al", "atoms_like_it_with_itself": 1, "bond_lengths_ang": {"H": [1.09, 1.1, 1.1], "Al": [1.98]}, "height_over_the_clean_face's_outermost_heavy_atom_ang": 1.4, "binding_energy_eV": {"r²SCAN": 288.33, "HSE06": 288.31, "PBEsol": 288.33}, "shifts": [{"from": "free AlMe3's C bonded to 3 H and Al", "eV": {"r²SCAN": -1.12, "HSE06": -1.17, "PBEsol": -1.22}, "initial-state_part_in_r²SCAN_eV": 1.02, "final-state_part_in_r²SCAN_eV": -2.14}], "in_r²SCAN": {"bader_charge_without_and_with_the_hole_e": [-0.63, -1.39], "species'_gain_of_bader_electrons_with_the_hole": 0.22, "correction_for_the_hole's_images_already_included_eV": 2.13}}, {"line": "In 3d5/2", "atom": "In5", "which_is": "surface In bonded to 3 As, and to C of the species", "atoms_like_it_with_itself": 1, "bond_lengths_ang": {"As": [2.68, 2.69, 2.81], "species C": [2.17]}, "height_over_the_clean_face's_outermost_heavy_atom_ang": -0.1, "binding_energy_eV": {"r²SCAN": 448.76, "HSE06": 448.72, "PBEsol": 448.69}, "shifts": [{"from": "the substrate's own line", "eV": {"r²SCAN": -0.26, "HSE06": -0.26, "PBEsol": -0.23}, "initial-state_part_in_r²SCAN_eV": -0.51, "final-state_part_in_r²SCAN_eV": 0.25}], "in_r²SCAN": {"bader_charge_without_and_with_the_hole_e": [0.94, 1.06], "correction_for_the_hole's_images_already_included_eV": 1.94}}, {"line": "As 3d5/2", "atom": "As6", "which_is": "surface As bonded to 3 In, and to Al of the species", "atoms_like_it_with_itself": 2, "bond_lengths_ang": {"In": [2.59, 2.64, 2.81], "species Al": [2.57]}, "height_over_the_clean_face's_outermost_heavy_atom_ang": -0.2, "binding_energy_eV": {"r²SCAN": 45.31, "HSE06": 45.36, "PBEsol": 45.42}, "shifts": [{"from": "the substrate's own line", "eV": {"r²SCAN": -0.03, "HSE06": -0.03, "PBEsol": -0.03}, "initial-state_part_in_r²SCAN_eV": -0.21, "final-state_part_in_r²SCAN_eV": 0.18}], "in_r²SCAN": {"bader_charge_without_and_with_the_hole_e": [-1.07, -1.0], "range_of_the_like_atoms'_initial-state_shifts_from_this_one_eV": [0.0, 0.21], "correction_for_the_hole's_images_already_included_eV": 1.94}}], "agreement_of_the_functionals": {"shifts_whose_sign_they_agree_on": 5, "shifts_whose_sign_they_disagree_on": 0, "other_shifts_within_0.1_eV_of_zero_in_one_or_more": 1, "their_mean_span": "0.05 eV, or 5% of the shifts' mean size"}, "clean_face's_top_atoms'_binding_energies_in_r²SCAN_eV": ["As bonded to 3 In, 0.0 Å deep: 45.21", "In bonded to 3 As, 0.7 Å deep: 449.32"], "structure": {"about": "In Å, with z along the outward normal. The atoms with lines are numbered, and the rest of the species and the slab's nearest atoms follow.", "cell_ang": [[12.903, 0.0, 0.0], [0.0, 12.165, 0.0], [0.0, 0.0, 23.0]], "atoms": ["Al1 0.00 0.00 0.00", "C2 -4.03 -3.59 0.35", "C3 0.08 -1.13 1.59", "C4 0.11 1.98 0.07", "In5 -4.28 -2.34 -1.41", "As6 -1.92 -0.81 -1.50", "H -4.13 -2.97 1.24", "H -3.05 -4.05 0.32", "H -4.80 -4.36 0.35", "H 0.97 -0.92 2.18", "H 0.10 -2.20 1.35", "H -0.79 -0.96 2.23", "H -0.82 2.39 -0.35", "H 0.22 2.38 1.08", "H 0.98 2.29 -0.51", "In 0.10 4.15 -2.01", "In 0.08 -2.24 -2.32", "In -2.01 0.64 -3.70", "As -6.32 -0.60 -1.28", "As -4.20 -3.80 -3.67", "As 2.10 -0.80 -1.50", "As -2.07 5.44 -1.35", "As -6.35 -6.74 -1.36", "As 0.10 2.22 -3.78", "As 2.28 5.44 -1.35"]}, "run_times": ["the ground state of a slab in VASP, in PBEsol and then r²SCAN, with its answer to a field (73 atoms): 914 s on 16 vCPUs (Intel Xeon).", "the ground state of a slab in VASP, in PBEsol and then r²SCAN and then HSE06 (73 atoms): 1,920 s on 16 vCPUs (Intel Xeon).", "a core hole of a slab in VASP, in PBEsol and then r²SCAN, 6 runs (73 atoms): 400 to 644 s each on 16 vCPUs (AMD EPYC, Intel Xeon).", "a core hole of a slab in VASP, in PBEsol and then r²SCAN and then HSE06, 6 runs (73 atoms): 858 to 1,635 s each on 16 vCPUs (AMD EPYC, Intel Xeon)."]}